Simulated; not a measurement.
{"formula": "BiInSn2Se5", "space_group": "Cmc2_1", "property": "relaxed structure and formation energy", "method": {"name": "r²SCAN+rVV10", "program": "dft", "known_error": "On layered crystals in our tests, it missed measured formation enthalpies by 0.08 eV per atom and volumes by 1.9% on average. Its competing phases and elements may have used any of our builds. Put on one zero, their energies agreed within 0.13 meV per atom in nine of ten, but about one magnetic run in fifty ended in another state."}, "notes": ["A learned potential took the relaxation's first steps, and DFT finished it. No distortion of lower symmetry was looked for, except any that an order of spins or orbitals brings, so the crystal may be unstable against one.", "The values with spin–orbit coupling rest on a further run, with no atom moved. All the others leave it out. In our tests on four compounds of Pb, formation energies lay 0.12 eV per atom below measured enthalpies on average without the coupling, and 0.03 below with it.", "The hull is built from a list of measured and predicted phases of these elements, in the same method. Most of those were relaxed by a learned potential and then loosely by DFT, which in a few left the potential's cell as it was.", "Without spin–orbit coupling, which lowers free atoms of Tl, Pb, Bi and Po, the cohesive energy is too high.", "A label such as Sn1 counts that element's sites, in the structure's order.", "Our list of phases has no other structure of this formula, so none was compared.", "Without spin–orbit coupling, the gap in r²SCAN+rVV10 of a compound of Pb, Bi or Po can be far wider than the real one, as it is in PbTe and Bi₂Te₃.", "With spin–orbit coupling a gap in r²SCAN+rVV10 is usually too narrow, so it needn't be nearer the real one than the gap without."], "caution": "Some of these results are doubtful; see the notes after them.", "values": {"formation_energy_eV_per_atom": -0.492, "energy_above_hull_meV_per_atom": 29, "cohesive_energy_eV_per_atom": 3.34, "band_gap_eV": 1.19, "gap_is_direct": false, "least_direct_gap_eV": 1.28, "density_g_per_cm3": 6.32, "volume_Å3_per_atom": 27.92, "magnetic_order": "none", "formation_energy_with_spin_orbit_eV_per_atom": -0.457, "band_gap_with_spin_orbit_eV": 0.85, "least_direct_gap_with_spin_orbit_eV": 0.93, "dimensions_of_bonding": 2, "is_polar": true, "nearest_neighbours_Å": {"In–Se": 2.54, "Sn–Se": 2.82, "Bi–Se": 2.84}, "neighbours": {"Bi": "6 Se at 2.84 to 3.08 Å [BiSe₆ octahedron, angles 87 to 96°]", "In": "4 Se (1 at 2.54, 2 at 2.60 and 1 at 2.65 Å) [InSe₄ tetrahedron, angles 104 to 118°]", "Sn1": "6 Se (2 at 2.84, 2 at 3.11 and 2 at 3.43 Å) [1 more Se at 3.55 Å]", "Sn2": "6 Se (3 at 2.82 to 2.83 and 3 at 3.47 to 3.57 Å) [SnSe₃ trigonal pyramid; 2 more Se at 3.91 Å]", "Se1": "2 In at 2.60 Å (104° apart) and 1 Bi at 3.08 Å", "Se2": "3 Sn (1 at 2.83 and 2 at 3.11 Å) and 2 Bi at 2.95 Å", "Se3": "1 In at 2.65 Å, 2 Bi at 2.92 Å and 3 Sn (2 at 3.47 and 1 at 3.55 Å)", "Se4": "4 Sn (2 at 2.82 and 2 at 3.43 Å) and 1 Bi at 2.84 Å", "Se5": "1 In at 2.54 Å and 2 Sn at 2.84 Å"}, "shortest_distances_of_other_pairs_Å": {"Bi–In": 3.75}, "lowest_mixture_of_other_formulas": [{"formula": "SnSe", "space_group": "Pnma", "share_of_atoms": 0.444, "formation_energy_eV_per_atom": -0.478, "structure_is_from": "the Materials Project"}, {"formula": "Bi2Se3", "space_group": "R-3m", "share_of_atoms": 0.278, "formation_energy_eV_per_atom": -0.439, "structure_is_from": "the Materials Project"}, {"formula": "In2Se3", "space_group": "I4_1/amd", "share_of_atoms": 0.278, "formation_energy_eV_per_atom": -0.674, "structure_is_by_analogy": true}], "energy_above_that_mixture_meV_per_atom": 29}, "structure": {"cell": {"a": 4.088, "b": 18.462, "c": 13.318}, "sites": [["Bi", "4a", 0, 0.2007, 0], ["In", "4a", 0, 0.4545, 0.4041], ["Sn", "4a", 0, 0.1284, 0.2946], ["Sn", "4a", 0, 0.1374, 0.6451], ["Se", "4a", 0, 0.0351, 0.0236], ["Se", "4a", 0, 0.2902, 0.6595], ["Se", "4a", 0, 0.3172, 0.3458], ["Se", "4a", 0, 0.3547, 0.9999], ["Se", "4a", 0, 0.4714, 0.7431]], "relaxed_in": "r²SCAN+rVV10", "before_relaxation": {"source": "a calculated one from the Alexandria database", "space_group": "Cmc2_1", "cell": {"a": 4.135, "b": 19.088, "c": 13.449}, "sites": [["Bi", "4a", 0, 0.1967, 0], ["In", "4a", 0, 0.4555, 0.4054], ["Sn", "4a", 0, 0.1315, 0.3023], ["Sn", "4a", 0, 0.1453, 0.6451], ["Se", "4a", 0, 0.0368, 0.0263], ["Se", "4a", 0, 0.2926, 0.6586], ["Se", "4a", 0, 0.3214, 0.3445], ["Se", "4a", 0, 0.3483, 0.9983], ["Se", "4a", 0, 0.4657, 0.75]]}}, "notes_on_the_results": {"notes": ["Through its 6 Se, Bi shares edges with 2 Bi, 2 In and 4 Sn, and corners with 7 Sn. Through its 4 Se, In shares edges with 2 Bi, and corners with 2 In (In–Se–In 104°) and 6 Sn. Through its 6 Se, Sn1 shares faces with 2 Sn, edges with 1 Bi and 1 Sn, and corners with 4 Bi, 2 In and 4 Sn (Sn–Se–Sn 121 to 167°). Through its 6 Se, Sn2 shares edges with 3 Bi and 3 Sn, and corners with 3 Bi, 4 In and 4 Sn (Sn–Se–Sn 121 to 167°).", "The strongest bonds, judged by their lengths, form layers, and the shortest contact between those is Sn–Se at 3.43 Å.", "The formation energy is relative to rhombohedral Bi, fcc In, grey Sn and trigonal Se.", "No moments survive from a start with parallel spins.", "The band gap is indirect, from a point near k = (0, 0.5, 0.33) to Γ. At their nearest, the two edges' k-points lie 0.23 Å⁻¹ apart. The least direct gap lies at a point near k = (0, 0.27, 0.31). Here k is in the reciprocal axes of the conventional cell.", "Its band edges weren't searched for again with spin–orbit coupling, so its gap with that may be too wide."]}, "run_times": {"relaxation_and_ground_state": ["The learned potential PET-MAD, first guess at the structure, which DFT may not use (18 atoms): 17 s on 4 vCPUs (AMD EPYC).", "r²SCAN+rVV10 single point, 2 runs (18 atoms, 20 k-points): 23 s and 43 s (spin-polarised) on 4 vCPUs (Intel Xeon).", "r²SCAN+rVV10 relaxation, 2 runs (18 atoms): 31 s (20 k-points, 12 steps) and 38 s (80 k-points, 5 steps) on 16 vCPUs (AMD EPYC).", "r²SCAN+rVV10 single point with band energies, 4 runs (18 atoms, 20 k-points): from 11 s (bands at 13 k-points) to 25 s (bands at 47 k-points) on 16 vCPUs (AMD EPYC), summing to 71 s.", "r²SCAN+rVV10+SOC single point with band energies (18 atoms, 20 k-points, bands at 14 k-points): 35 s on 16 vCPUs (AMD EPYC).", "Together these used 52 vCPU-minutes."]}}